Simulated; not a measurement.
{"formula": "Sc5NS4", "space_group": "I4/mmm", "property": "relaxed structure and formation energy", "method": {"name": "r²SCAN", "program": "dft", "known_error": "On compounds other than oxides and halides in our tests, it missed measured formation enthalpies by 0.06 eV per atom and volumes by 1.6% on average. Its competing phases and elements may have used any of our builds. Put on one zero, their energies agreed within 0.13 meV per atom in nine of ten, but about one magnetic run in fifty ended in another state."}, "notes": ["A learned potential took the relaxation's first steps, and DFT finished it. No distortion of lower symmetry was looked for, except any that an order of spins or orbitals brings, so the crystal may be unstable against one.", "The hull is built from a list of measured and predicted phases of these elements, in the same method. Most of those were relaxed by a learned potential and then loosely by DFT, which in a few left the potential's cell as it was.", "In our tests the cohesive energies of 22 transition metals missed by 0.4 eV per atom on average, and a compound carries its elements' errors in proportion.", "The states at the Fermi level are averaged over about 0.1 eV.", "A label such as Sc1 counts that element's sites, in the structure's order.", "The formation energy is relative to hcp Sc (ferromagnetic in r²SCAN, unlike the real metal; the moments lower that metal by about 40 meV per Sc atom), N₂ molecules and orthorhombic S₈.", "Our list of phases has no other structure of this formula, so none was compared."], "structure": {"cell": {"a": 3.588, "c": 25.798}, "sites": [["Sc", "2a", 0, 0, 0], ["Sc", "4e", 0, 0, 0.2036], ["Sc", "4e", 0, 0, 0.4182], ["N", "2b", 0, 0, 0.5], ["S", "4e", 0, 0, 0.0986], ["S", "4e", 0, 0, 0.3047]], "relaxed_in": "r²SCAN", "before_relaxation": {"source": "a calculated one from the Alexandria database", "space_group": "I4/mmm", "cell": {"a": 3.594, "c": 25.95}, "sites": [["Sc", "2a", 0, 0, 0], ["Sc", "4e", 0, 0, 0.2041], ["Sc", "4e", 0, 0, 0.4186], ["N", "2b", 0, 0, 0.5], ["S", "4e", 0, 0, 0.099], ["S", "4e", 0, 0, 0.3049]]}}, "values": {"formation_energy_eV_per_atom": -2.042, "energy_above_hull_meV_per_atom": 93, "cohesive_energy_eV_per_atom": 5.72, "band_gap_eV": 0.0, "states_at_fermi_level_per_eV_per_atom": 0.4, "unenhanced_sommerfeld_coefficient_mJ_per_K2_per_mol_of_atoms": 0.94, "density_g_per_cm3": 3.67, "volume_Å3_per_atom": 16.61, "magnetic_order": "none", "dimensions_of_bonding": 3, "is_polar": false, "nearest_neighbours_Å": {"Sc–N": 2.11, "Sc–S": 2.54}, "neighbours": {"Sc1": "4 N at 2.54 Å, 2 S at 2.54 Å and 12 Sc (8 at 3.30 and 4 at 3.59 Å) [ScN₄S₂ octahedron]", "Sc2": "6 S (4 at 2.55, 1 at 2.61 and 1 at 2.71 Å) and 8 Sc (4 at 3.49 and 4 at 3.59 Å) [ScS₆ octahedron, angles 85 to 95°]", "Sc3": "1 N at 2.11 Å, 5 S (4 at 2.57 and 1 at 2.93 Å) and 8 Sc (4 at 3.30 and 4 at 3.59 Å) [ScNS₅ octahedron, uneven bonds, angles 80 to 100°]", "N": "6 Sc (2 at 2.11 and 4 at 2.54 Å, the nearest two 180° apart)", "S1": "6 Sc (1 at 2.54, 4 at 2.57 and 1 at 2.71 Å)", "S2": "6 Sc (4 at 2.55, 1 at 2.61 and 1 at 2.93 Å)"}, "lowest_mixture_of_other_formulas": [{"formula": "ScS", "space_group": "P6_3/mmc", "share_of_atoms": 0.8, "formation_energy_eV_per_atom": -2.123, "structure_is_by_analogy": true}, {"formula": "ScN", "space_group": "Fm-3m", "share_of_atoms": 0.2, "formation_energy_eV_per_atom": -2.18, "structure_is_from": "the Materials Project"}], "energy_above_that_mixture_meV_per_atom": 93}, "notes_on_the_results": {"notes": ["Through its 4 N and 2 S, Sc1 shares edges with 12 Sc, and corners with 6 Sc (Sc–N/S–Sc 180°). Through its 6 S, Sc2 shares edges with 12 Sc, and corners with 6 Sc (Sc–S–Sc 170 to 180°). Through its 1 N and 5 S, Sc3 shares edges with 12 Sc, and corners with 6 Sc (Sc–N/S–Sc 161 to 180°).", "No lower state came from starting with parallel or opposed spins."]}, "run_times": {"relaxation_and_ground_state": ["The learned potential PET-MAD, first guess at the structure, which DFT may not use (10 atoms): 13 s on 4 vCPUs (Intel Xeon).", "r²SCAN single point, 9 runs: from 8 s (10 atoms, 200 k-points, spin-polarised, light settings) to 32 s (20 atoms, 100 k-points, spin-polarised, light settings) on 4 vCPUs, summing to 2.0 min.", "r²SCAN single point, 3 runs (20 atoms, 100 k-points, spin-polarised, light settings): 5 to 18 s each on 16 vCPUs, summing to 34 s.", "r²SCAN relaxation, 2 runs (10 atoms): 7 s (256 k-points, 4 steps) and 11 s (512 k-points, 5 steps) on 16 vCPUs (Intel Xeon).", "r²SCAN single point with band energies (10 atoms, 256 k-points, bands at 151 k-points): 10 s on 16 vCPUs (Intel Xeon).", "Together these used 26 vCPU-minutes."]}}